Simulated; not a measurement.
{"formula": "CuGaS2", "space_group": "I-42d", "property": "relaxed structure and ground state", "method": {"name": "PBE", "program": "dft", "in_general": "The crystal is relaxed with density functional theory in a plane-wave PAW code, using PBE, a GGA functional, with spin. DFT starts from a learned potential's guess (PET-MAD or PET-OMat) where that lies near the starting structure, and from the starting structure too where the guess goes far. A few collinear magnetic orders are tried wherever a moment survives, and the relaxation keeps the starting symmetry unless such an order lowers it. All this is at 0 K, for perfectly ordered crystals, without zero-point energy, spin–orbit coupling, a Hubbard U or long-range dispersion forces."}, "structure": {"cell": {"a": 5.37, "c": 10.638}, "sites": [["Cu", "4a", 0, 0, 0], ["Ga", "4b", 0, 0, 0.5], ["S", "8d", 0.248, 0.25, 0.125]], "relaxed_in": "PBE", "starting_structure": "a measured one from the Crystallography Open Database", "before_relaxation": {"space_group": "I-42d", "cell": {"a": 5.347, "c": 10.474}, "sites": [["Cu", "4a", 0, 0, 0], ["Ga", "4b", 0, 0, 0.5], ["S", "8d", 0.2538, 0.25, 0.125]]}}, "values": {"volume_Å3_per_atom": 19.17, "density_g_per_cm3": 4.27, "formation_energy_eV_per_atom": -0.586, "band_gap_eV": 0.65, "least_direct_gap_eV": 0.65, "magnetic_order": "none"}, "measured": ["Measured at an unlisted temperature: a = 5.347 Å and c = 10.474 Å (Abrahams and Bernstein, The Journal of Chemical Physics, 1973; COD 9009886). The relaxed volume is 2.4% larger. In the measured cell, the relaxed fractional coordinates put every atom within 0.04 Å of its measured place."], "notes_on_the_results": {"notes": ["Relaxed CuGaS₂: space group I-42d, 8 atoms in the primitive cell, 19.17 Å³ per atom, 4.27 g/cm³", "Neighbours: Cu has 4 S at 2.31 Å [CuS₄ tetrahedron]. Ga has 4 S at 2.32 Å [GaS₄ tetrahedron]. S has 2 Cu at 2.31 Å and 2 Ga at 2.32 Å. The shortest Cu–Cu distance is 3.78 Å, Cu–Ga 3.78 Å and Ga–Ga 3.78 Å.", "Formation energy: −0.586 eV per atom, from fcc Cu (space group Fm-3m), α-Ga (space group Cmce) and orthorhombic S₈ (space group Fddd).", "Magnetism: no moments survive from a start with parallel spins.", "Band gap (PBE): 0.65 eV, direct, at Γ."]}, "run_times": {"this_calculation": ["PBE single point, 3 runs (8 atoms): from 6 s (256 k-points) to 22 s (75 k-points, spin-polarised) on 4 vCPUs (Intel Xeon), summing to 41 s.", "PBE relaxation (8 atoms, 147 k-points, 5 steps): 21 s on 4 vCPUs (Intel Xeon).", "PBE single point with band energies, 2 runs (8 atoms, 147 k-points): 4 s (bands at 3 k-points) and 29 s (bands at 90 k-points) on 4 vCPUs (Intel Xeon).", "Together these used 6.3 vCPU-minutes."]}}